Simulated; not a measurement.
{"formula": "TlWOCl4", "space_group": "C2/m", "property": "one free layer's structure and bands, and the energy to peel it off the crystal", "method": {"name": "r²SCAN+U+rVV10 (U = 3 eV on W), with HSE06 for the gap that is marked so", "program": "dft", "known_error": "Layers with moments or a Hubbard U are all but untested against measurement, and in our tests of r²SCAN+rVV10 on others its exfoliation energies lay within the wide scatter of measurements for three crystals and 35% under the one measurement for a fourth, the gaps of 11 monolayers were on average a fifth narrower than tunnelling spectra give on a substrate (which itself narrows them), and the ionisation energies of three dichalcogenides were within 0.15 eV of the usual values on a substrate, so that with the narrow gaps their affinities came out 0.4 to 0.6 eV too large, while wide-gap BN's ionisation energy was 1.5 eV too small. Those tests were all without HSE06."}, "notes": ["Those differ slightly, which adds to the error of any difference between the runs, and can by itself fail a check.", "The gap is called direct or indirect in the zone of the layer's magnetic cell.", "X lies along the layer's a, and Y along its b.", "The layer's gap and levels depend on the Hubbard U, and on the program: in our tests on three such layers, two programs' gaps differed by 0.03 to 0.5 eV.", "The layer's other figures leave out spin–orbit coupling.", "The free layer keeps the order of spins that it has within the crystal, and no other was tried.", "The shortest contact between the crystal's layers is Cl–Cl.", "The layer was relaxed with about 14 Å of vacuum between its images, keeping its symmetry, and wasn't tested for distortions or unstable vibrations. Its cell is converged to about 0.3% by its stress, with any steps made between relaxations in fixed cells.", "The space group and the ground state are the bulk crystal's, as are the sizes of the errors in the later notes, though their warnings about the method hold for the layer too.", "The remaining notes are on the crystal's structure and ground state.", "The magnetic orders were compared without spin–orbit coupling, which is strong on W, and can change which is lowest.", "r²SCAN+U+rVV10 can choose the wrong magnetic order, or give one to a crystal that really has none.", "A U can give moments to a compound with one d electron that really has none, as it does the metal SrVO₃, and VO₂, whose ions really pair."], "caution": "Some of these results are doubtful; see the notes after them.", "structure": {"free_layer": {"layer_group_in_its_standard_setting": "pmmm", "cell": {"a": 3.774, "b": 14.931, "gamma": 90.0}, "columns": ["element", "x", "y", "height_Å", "moment_within_its_sphere_μB"], "atoms": [["Tl", 0.0, 0.0, 0.0, 0.0], ["Tl", 0.0, 0.5, 0.0, 0.0], ["W", 0.5, 0.25, 0.0, -0.42], ["W", 0.5, 0.75, 0.0, 0.42], ["O", 0.0, 0.25, 0.0, 0.05], ["O", 0.0, 0.75, 0.0, -0.05], ["Cl", 0.5, 0.1375, -1.682, -0.01], ["Cl", 0.5, 0.3625, -1.682, -0.01], ["Cl", 0.5, 0.6375, -1.682, 0.01], ["Cl", 0.5, 0.8625, -1.682, 0.01], ["Cl", 0.5, 0.1375, 1.682, -0.01], ["Cl", 0.5, 0.3625, 1.682, -0.01], ["Cl", 0.5, 0.6375, 1.682, 0.01], ["Cl", 0.5, 0.8625, 1.682, 0.01]], "relaxed_in": "r²SCAN+U+rVV10 (U = 3 eV on W)"}, "bulk_crystal": {"cell": {"a": 12.139, "b": 3.777, "c": 7.54, "beta": 109.38}, "sites": [["Tl", "2a", 0, 0, 0], ["W", "2d", 0, 0.5, 0.5], ["O", "2c", 0, 0, 0.5], ["Cl", "4i", 0.3501, 0, 0.2004], ["Cl", "4i", 0.3596, 0, 0.6559]], "relaxed_in": "r²SCAN+U+rVV10 (U = 3 eV on W)", "starting_structure": "a calculated one, made by putting other elements into a structure from the Materials Project or the Crystallography Open Database and relaxing it with the learned potential PET-OMat"}}, "values": {"exfoliation_energy_meV_per_Å2": 14.8, "exfoliation_energy_meV_per_atom": 60, "layer_band_gap_eV": 1.03, "layer_gap_is_direct": null, "layer_least_direct_gap_eV": 1.03, "layer_least_direct_gap_at": "Y", "layer_band_gap_hse06_eV": 0.98, "layer_band_gap_with_spin_orbit_eV": 1.03, "layer_ionisation_energy_eV": 6.94, "layer_electron_affinity_eV": 5.91, "layer_magnetic_order": "antiferromagnetic", "layer_thickness_between_outermost_nuclei_Å": 3.36, "layer_strain_when_freed_percent": {"least": -1.0, "greatest": -0.1}, "layer_spacing_in_the_crystal_Å": 5.73, "shortest_contact_between_layers_Å": 3.47}, "ground_state": {"method": "r²SCAN+U+rVV10", "program": "dft", "energy_above_hull_meV_per_atom": 0, "magnetic_order": "antiferromagnetic"}, "notes_on_the_results": {"notes": ["The layer's gap comes out indirect, with its valence top at Y and its conduction bottom at Γ, but by under 0.1 eV, too little for the method to settle.", "In HSE06, by the DFT code, at the same positions and without spin–orbit coupling, the layer's gap is 0.98 eV. The crystal's gap in HSE06 is 0.73 eV.", "In the DFT code's r²SCAN+U+rVV10, the layer's gap is 1.03 eV with spin–orbit coupling and 1.03 eV without. The run with the coupling was started with the spins along the layer's normal.", "The cell given is the layer's magnetic one, with 2 times the area of its chemical cell.", "Its electrons with a Hubbard U keep the orbitals that they fill in the crystal.", "The remaining notes are on the crystal's structure and ground state.", "The gap in r²SCAN+U+rVV10 may be too narrow, but a U on Mo or W can also open a gap in a crystal that is really a metal."]}, "run_times": {"this_property": ["r²SCAN+U+rVV10 single point, 7 runs (14 atoms, spin-polarised): from 38 s (112 k-points) to 1.8 min (16 k-points, cell with vacuum) on 4 vCPUs, summing to 9.1 min.", "r²SCAN+U+rVV10 single point (14 atoms, 12 k-points, spin-polarised, cell with vacuum): 18 s on 16 vCPUs (AMD EPYC).", "r²SCAN+U+rVV10 relaxation in a fixed cell, 3 runs (14 atoms, 16 k-points, spin-polarised, cell with vacuum): from 91 s (4 steps) to 3.1 min (5 steps) on 4 vCPUs (Intel Xeon), summing to 6.2 min.", "r²SCAN+U+rVV10 relaxation in a fixed cell (14 atoms, 16 k-points, spin-polarised, cell with vacuum, 4 steps): 4 s on one H100 GPU.", "r²SCAN+U+rVV10 single point with band energies, 7 runs (14 atoms, spin-polarised, cell with vacuum): from 13 s (8 k-points, bands at 10 k-points) to 2.8 min (12 k-points, bands at 58 k-points) on 16 vCPUs, summing to 6.3 min.", "HSE06 single point with band energies, 2 runs (14 atoms, 6 k-points, bands at 1 k-point, spin-polarised, cell with vacuum): 36 to 44 s each on 32 vCPUs (Intel Xeon).", "PBEsol+U single point, 2 runs (14 atoms, 4 k-points, spin-polarised, cell with vacuum): 8 to 11 s each on 4 vCPUs (AMD EPYC).", "PBEsol+U search for the lowest filling of the orbitals, 2 runs (14 atoms, spin-polarised, light settings): 42 s (12 k-points) and 1.7 min (4 k-points, cell with vacuum) on 4 vCPUs.", "HSE06 single point with band energies (14 atoms, 36 k-points, bands at 2 k-points, spin-polarised): 45 s on 16 vCPUs (AMD EPYC).", "PBEsol+U single point, 2 runs (14 atoms, 12 k-points, spin-polarised): 13 to 23 s each on 4 vCPUs.", "HSE06 single point with band energies (14 atoms, 36 k-points, bands at 2 k-points, spin-polarised): 2.3 min on 16 vCPUs (AMD EPYC).", "r²SCAN+U+rVV10+SOC single point with band energies (14 atoms, 8 k-points, bands at 10 k-points, cell with vacuum): 28 s on 16 vCPUs (AMD EPYC).", "Together these used 4.6 vCPU-hours and 4 s of an H100."]}}